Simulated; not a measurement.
{"material": "P4/mmm NbIr(100) on Pm-3m ScPt(110)", "family": "joints between two conductors", "design": {"substrate": "ScPt", "film": "NbIr", "fit": 1}, "method": "One abrupt interface between two stoichiometric slabs in vacuum, at 0 K, with the film strained to the substrate. Indices are on the axes of each space group's standard setting. Each crystal was relaxed beforehand in r²SCAN+rVV10 in VASP. The learned potential PET-MAD ranked its faces and endings, and with D3 chose the arrangement, and but for magnetic metals and some other magnets set the film's thinning and inner displacements and each slab's far face, which DFT holds as they are. r²SCAN+rVV10 in our DFT code (PAW, 480 eV, dipole correction) relaxed up to 6 Å on each side of the interface, and the same atoms of each slab alone, for up to three pairs of endings. The values are those of the pair with the highest work of separation less the cost of its two cuts, which is the potential's less what the bare slabs gain in DFT.", "check_against_measurements": {"summary": "The works were compared with published values for 30 pairs. The 6 pairs of solid elements, whose values rest on estimated surface energies, were 0.27 J/m² off (root mean square), but the 24 of a metal on a carbide, nitride or boride, mostly measured as liquid drops and then raised by 28% (the median by which the solid metals' calculated surface energies exceed their liquids' measured surface tensions), were 1.3 J/m² too high on average, and their differences hardly beat predicting none (1.15 against 1.26 J/m²). The work functions of 41 faces, nearly all of elements, were 0.31 eV off, and 0.11 eV too low on average. Works between other compounds, and the distance, are unchecked. About a fifth of the library was added after this comparison: most of its magnets, ordered alloys and semimetals, every crystal of over 24 atoms, and those with Pr, Nd or a noble gas.", "properties": {"work of separation": {"bar": "missed, with an error in a change of 1.18 J/m², against a bar of 0.45 and 1.44 for predicting no change", "least_change_taken_as_resolved": "1.45 J/m²"}, "contact potential": {"bar": "missed, with an error in a change of 0.41 eV, against a bar of 0.30 and 0.82 for predicting no change", "least_change_taken_as_resolved": "0.45 eV"}}}, "warnings": ["Nothing tests how far the two crystals would react in time, or whether this interface could be grown. Other faces, endings or oxygen contents can give very different values."], "substrate": {"formula": "ScPt", "space_group": "Pm-3m", "lattice_lengths_A": [3.282, 3.282, 3.282], "face": "(110)", "cells_in_the_ending": 1, "outer_planes_before_relaxing": "ScPt, ScPt at 2.3 Å", "on_the_relaxed_bare_face": "each element's outermost atom lies at a depth of 0.0 Å for Sc and 0.3 Å for Pt", "bare_work_function_eV": 3.71}, "film": {"formula": "NbIr", "space_group": "P4/mmm", "lattice_lengths_A": [2.853, 2.853, 3.857], "face": "(100)", "cells_in_the_ending": 1, "outer_planes_before_relaxing": "Ir, Nb at 1.4 Å, Ir at 2.9 Å", "on_the_relaxed_bare_face": "each element's outermost atom lies at a depth of 0.0 Å for Ir and 1.1 Å for Nb", "note": "The lattice lengths are the unstrained crystal's, and the bare levels the strained film's.", "bare_work_function_eV": 4.52}, "fit": "4 cells of NbIr(100) on 3 of ScPt(110), with [010] along [1-11], in 45.7 Å² and 70 atoms; the film is strained by +4.2% and −0.4% in the plane and −1.8% along its normal", "values": {"work_of_separation_J_per_m2": 3.91, "shortest_distance_across_A": 2.59, "contact_potential_eV": 0.82}, "standard_errors": {}, "definitions": {"work_of_separation_J_per_m2": "The energy to part the interface into two relaxed slabs, with the film still strained.", "shortest_distance_across_A": "The shortest distance between an atom of the substrate and one of the film.", "contact_potential_eV": "The film's work function less the substrate's, on the bare faces that join."}, "search": ["the learned potential PET-MAD, with D3's dispersion, relaxed 32 placings of 2 pairs of endings, and has a work of separation of 4.31 J/m² for this one", "ScPt ends, before relaxing and in one cell of its face, in ScPt, ScPt at 2.3 Å", "NbIr ends, before relaxing and in one cell of its face, in Ir, Nb at 1.4 Å, Ir at 2.9 Å", "NbIr's (100) is (110) on the fcc-like axes that are often used for it"], "other_endings": ["in the same DFT with NbIr ending in Nb, Ir at 1.4 Å, Nb at 2.9 Å, which ranks 0.84 J/m² behind: contact potential +0.10 eV and work of separation 3.04 J/m², with a bare work function of 3.81 eV for NbIr and Nb–Pt nearest across (its joined cell's furthest atom, of Pt, moved 1.08 Å)"], "bonding": "shortest distance across 2.59 Å (Ir–Sc, the film's atom first); contacts within 1.17 times their covalent radii and 0.7 Å of both atoms' shortest: Ir–Sc 13.1 per nm² at 2.59–2.74 Å, Ir–Pt 13.1 per nm² at 2.66–2.84 Å, Nb–Sc 4.4 per nm² at 3.36 Å, Nb–Pt 2.2 per nm² at 3.50 Å", "structure": {"cell_A": [[3.282, 4.642, 0.0], [-6.564, 4.642, 0.0], [0.0, 0.0, 38.4]], "symbols": "Sc Pt Sc Pt Sc Pt Sc Pt Sc Pt Sc Pt Sc Pt Sc Pt Sc Pt Sc Pt Sc Pt Sc Pt Sc Pt Sc Pt Sc Pt Nb Ir Nb Ir Nb Ir Nb Ir Nb Ir Nb Ir Nb Ir Nb Ir Nb Ir Nb Ir Nb Ir Nb Ir Nb Ir Nb Ir Nb Ir Nb Ir Nb Ir Nb Ir Nb Ir Nb Ir", "substrate_atoms": 30, "positions_from_the_learned_potential_A": [[-3.28, 4.63, 7.38], [-1.64, 6.95, 7.64], [-3.28, 6.95, 9.73], [-1.64, 4.63, 9.68], [-3.28, 4.64, 12.02], [-1.64, 6.96, 12.02], [-3.39, 6.92, 14.3], [-1.64, 4.65, 14.26], [-3.32, 4.35, 16.61], [-1.9, 6.8, 16.35], [-3.28, 9.27, 7.38], [-4.92, 6.95, 7.64], [-0.0, 2.31, 9.73], [-4.93, 4.63, 9.68], [0.0, 0.0, 12.02], [1.64, 2.32, 12.02], [0.11, 2.38, 14.31], [-5.01, 4.56, 14.34], [-6.55, 4.64, 16.8], [-4.91, 6.95, 16.65], [0.0, 4.63, 7.38], [-1.64, 2.31, 7.64], [-0.0, 6.95, 9.73], [1.64, 4.63, 9.68], [-0.0, 4.64, 12.02], [-1.64, 2.32, 12.02], [-3.28, 2.32, 14.28], [1.74, 4.75, 14.35], [0.04, 4.95, 16.63], [-1.38, 2.5, 16.37], [-2.44, 3.46, 31.02], [0.03, 3.47, 29.92], [-2.43, 3.47, 28.37], [0.03, 3.47, 27.01], [-2.43, 3.47, 25.61], [0.03, 3.47, 24.21], [-2.44, 3.48, 22.79], [0.02, 3.46, 21.39], [-2.52, 3.55, 19.9], [-0.09, 3.34, 18.66], [-5.72, 5.78, 31.02], [-3.25, 5.79, 29.92], [-5.71, 5.79, 28.37], [-3.25, 5.79, 27.01], [-5.71, 5.79, 25.61], [-3.25, 5.79, 24.21], [-5.7, 5.79, 22.78], [-3.25, 5.8, 21.39], [-5.64, 5.74, 19.84], [-3.14, 5.93, 18.66], [-0.79, 5.78, 31.02], [-1.61, 1.15, 29.92], [-0.79, 5.79, 28.37], [-1.61, 1.15, 27.01], [-0.79, 5.79, 25.61], [-1.61, 1.15, 24.21], [-0.78, 5.79, 22.79], [-1.59, 1.15, 21.4], [-0.72, 5.72, 19.92], [-1.64, 1.16, 18.66], [-4.08, 8.1, 31.02], [-4.9, 3.47, 29.92], [-4.07, 8.11, 28.37], [-4.89, 3.47, 27.01], [-4.07, 8.11, 25.61], [-4.89, 3.47, 24.21], [-4.09, 8.12, 22.78], [-1.63, 8.11, 21.4], [2.41, 3.52, 19.84], [-4.87, 3.46, 18.66]], "relaxed_positions_A": [[-3.28, 4.63, 7.38], [-1.64, 6.95, 7.64], [-3.28, 6.95, 9.73], [-1.64, 4.63, 9.68], [-3.28, 4.64, 12.02], [-1.64, 6.96, 12.02], [-3.37, 6.94, 14.32], [-1.64, 4.65, 14.27], [-3.35, 4.39, 16.62], [-1.85, 6.77, 16.39], [-3.28, 9.27, 7.38], [-4.92, 6.95, 7.64], [-0.0, 2.31, 9.73], [-4.93, 4.63, 9.68], [0.0, 0.0, 12.02], [1.64, 2.32, 12.02], [0.08, 2.35, 14.33], [-4.98, 4.57, 14.31], [-6.56, 4.63, 16.84], [-4.92, 6.95, 16.68], [0.0, 4.63, 7.38], [-1.64, 2.31, 7.64], [-0.0, 6.95, 9.73], [1.64, 4.63, 9.68], [0.0, 4.64, 12.02], [-1.64, 2.32, 12.02], [-3.28, 2.32, 14.3], [1.7, 4.72, 14.31], [0.07, 4.91, 16.63], [-1.42, 2.52, 16.4], [-2.44, 3.47, 31.01], [0.02, 3.47, 29.91], [-2.44, 3.48, 28.36], [0.02, 3.48, 27.0], [-2.44, 3.48, 25.6], [0.02, 3.48, 24.2], [-2.44, 3.48, 22.78], [0.01, 3.49, 21.41], [-2.5, 3.55, 19.9], [-0.04, 3.34, 18.69], [-5.72, 5.79, 31.01], [-3.26, 5.79, 29.91], [-5.72, 5.8, 28.36], [-3.26, 5.8, 27.0], [-5.72, 5.8, 25.6], [-3.26, 5.8, 24.2], [-5.72, 5.8, 22.78], [-3.25, 5.79, 21.4], [-5.64, 5.74, 19.88], [-3.19, 5.94, 18.69], [-0.8, 5.79, 31.01], [-1.62, 1.15, 29.91], [-0.8, 5.8, 28.36], [-1.62, 1.16, 27.0], [-0.8, 5.8, 25.6], [-1.62, 1.16, 24.2], [-0.79, 5.8, 22.79], [-1.61, 1.14, 21.41], [-0.74, 5.74, 19.92], [-1.64, 1.17, 18.67], [-4.08, 8.11, 31.01], [-4.9, 3.47, 29.91], [-4.08, 8.12, 28.36], [-4.9, 3.48, 27.0], [-4.08, 8.12, 25.6], [-4.9, 3.48, 24.2], [-4.07, 8.12, 22.78], [-1.62, 8.14, 21.41], [2.4, 3.54, 19.9], [-4.88, 3.47, 18.67]], "largest_force_eV_per_A": 0.018}, "run_times": ["structure search with the learned potential PET-MAD and D3 (70 atoms): 164 s on 16 vCPUs (AMD EPYC).", "r²SCAN+rVV10 relaxation of a slab in our DFT code, 5 runs (30 to 70 atoms): 17 to 224 s each on 16 vCPUs (AMD EPYC, Intel Xeon).", "r²SCAN+rVV10 single point of a slab in our DFT code, 5 runs (30 to 70 atoms): 20 to 164 s each on 16 vCPUs (AMD EPYC)."]}